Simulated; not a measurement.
{"formula": "KHgBr2Cl", "space_group": "P2_1/m", "property": "spin–orbit splittings at the band edges", "method": {"name": "r²SCAN with spin–orbit coupling", "program": "dft", "known_error": "In our tests on 11 semiconductors with no atom heavier than tellurium, r²SCAN's split-off energies were typically 5% under the measured ones (in Carrier and Wei, arXiv:cond-mat/0403409), while its gaps are usually too narrow, and its spin splittings have had only one test against measurement (Sakano et al., arXiv:1205.3005)."}, "notes": ["The bands, and so the gap, were made self-consistent with spin–orbit coupling, with no atom moved.", "The crystal has an inversion, which with time reversal keeps every level twofold, so no band's spins are split.", "Coordinates of k are in the reciprocal axes of the conventional cell.", "The remaining notes are on the crystal's structure and ground state.", "The gap of a halide in r²SCAN+rVV10 is typically 25 to 35% too narrow, by our tests."], "structure": {"cell": {"a": 8.171, "b": 4.473, "c": 8.861, "beta": 103.49}, "sites": [["K", "2e", 0.2183, 0.25, 0.3165], ["Hg", "2e", 0.3382, 0.25, 0.8064], ["Br", "2e", 0.6533, 0.25, 0.9108], ["Br", "2e", 0.6614, 0.25, 0.4051], ["Cl", "2e", 0.0449, 0.25, 0.8045]], "relaxed_in": "r²SCAN+rVV10", "starting_structure": "a calculated one from the Alexandria database"}, "values": {"r²SCAN_gap_without_the_coupling_eV": 2.65, "r²SCAN_gap_with_the_coupling_eV": 2.6, "valence_top_at": "zone-boundary point k = (0.5, 0, −0.5)", "conduction_bottom_at": "Γ", "valence_spin_splitting_meV": 0, "valence_spin_splitting_coefficient_α_eV_Å": 0, "conduction_spin_splitting_meV": 0, "conduction_spin_splitting_coefficient_α_eV_Å": 0}, "ground_state": {"method": "r²SCAN+rVV10", "program": "dft", "energy_above_hull_meV_per_atom": 17, "magnetic_order": "none"}, "notes_on_the_results": {"notes": ["Without the coupling, neither edge is a threefold level that lies clear of the other bands, so no split-off energy is given."]}, "run_times": {"this_property": ["r²SCAN single point, 2 runs (10 atoms): 9 s (32 k-points) and 20 s (140 k-points) on 4 vCPUs (Intel Xeon).", "r²SCAN single point with band energies (10 atoms, 32 k-points, bands at 89 k-points): 12 s on 16 vCPUs (Intel Xeon).", "r²SCAN single point with band energies, 2 runs (10 atoms, 32 k-points, bands at 10 k-points): 11 s each on 4 vCPUs (Intel Xeon).", "r²SCAN+SOC single point with band energies (10 atoms, 32 k-points, with a search for the band edges over many further k-points): 9 s on 16 vCPUs (Intel Xeon).", "Together these used 9.0 vCPU-minutes."]}}